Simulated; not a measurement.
{"formula": "Fe3Al", "space_group": "P4/mmm", "property": "optical response and colour of a metal", "method": {"name": "r²SCAN", "program": "dft", "known_error": "In our tests on 21 metals, its reflectance near 633 nm missed the measured one by 4 percentage points in the median, but by 19 to 28 in copper, TiN and AuAl₂, and in an earlier test by 38 in VN."}, "notes": ["The spectrum is that of independent particles, without local fields or spin–orbit coupling. The free electrons' damping isn't calculated, but taken as 0.1 eV. The transitions between bands are smeared by 0.1 eV, and their lifetimes, which would smooth peaks and dips, are left out.", "A reflectance is a flat surface's at normal incidence, and the colour is that of its mirror reflection in daylight. They and ε are means over polarisations. The film is free-standing and has that mean ε, and the sunlight is AM1.5G. The sphere is far smaller than the wavelength, and a value for a range is a mean over photon energy.", "These are the figures of the magnetic order that is given, and can change much with that order. The plasma energy and colour can be far off if the moments are false.", "The lowest plasmon is taken as the first energy at which ε₁ rises through zero with an ε₂ under 2, or under 5 if that zero is sharp. The strongest peak of energy loss can lie far higher. Over 8 eV ε₁ often grazes zero, so the plasmon can be many eV wide, and another zero could have counted. Its energy hasn't been tested against measurement.", "The remaining notes are on the crystal's structure and ground state.", "r²SCAN puts the magnetic metals Cr, Fe and Co too low in energy beside many of their compounds, so one that has been made can seem unstable, most of all where that element is among its competing phases.", "r²SCAN can give a metal moments that are too large, or that the real one lacks, and can choose the wrong order."], "caution": "The crystal's structure or ground state is in some doubt; see the notes after the results.", "structure": {"cell": {"a": 3.02, "c": 5.355}, "sites": [["Fe", "1a", 0, 0, 0], ["Fe", "2h", 0.5, 0.5, 0.2387], ["Al", "1b", 0, 0, 0.5]], "relaxed_in": "r²SCAN", "starting_structure": "a calculated one from the Alexandria database"}, "values": {"unscreened_plasma_energy_of_free_electrons_eV": 5.18, "least_unscreened_plasma_energy_over_polarisations_eV": 4.79, "polarisation_of_plasmon_and_onset": "across c", "lowest_plasmon_eV": 17.29, "interband_onset_eV": null, "reflectance_percent": {"450 nm": 54, "550 nm": 54, "633 nm": 53, "650 nm": 53}, "permittivity_at_633_nm": {"ε1": -0.44, "ε2": 19}, "interband_ε2": {"0.5 eV": 64, "0.75 eV": 61, "1 eV": 31, "1.25 eV": 22, "1.5 eV": 18, "2 eV": 18, "3 eV": 14, "5 eV": 5.9}, "plasmonic_quality_−ε1/ε2_at_633_nm": 0.02, "colour_CIELAB": {"L*": 78, "a*": 0, "b*": 0, "C*": 1}, "sunlight_absorbed_by_an_opaque_piece_percent": 38, "daylight_through_a_10_nm_film_percent": 24, "width_of_hyperbolic_range_eV": 0.0, "absorption_of_a_small_sphere_in_water_um2_per_um3": {"400 to 700 nm": 16, "700 to 1350 nm": 6.1}, "mean_interband_ε2_from_800_to_2500_nm": 39}, "ground_state": {"method": "r²SCAN", "program": "dft", "energy_above_hull_meV_per_atom": 49, "magnetic_order": "ferromagnetic"}, "notes_on_the_results": {"notes": ["The free electrons' plasma energy is 5.18 eV (5.4 across c and 4.8 along c). The plasmon is given for light polarised across c, where the crystal conducts best. That polarisation's ε₁ first rises through zero at 5.52 eV, but with an ε₂ of 5.1 that is too damped to count as a plasmon. The lowest zero that is sharp, or has little loss, is the plasmon at 17.29 eV.", "Up to 8 eV, the mean ε₂ of the transitions between bands has local peaks of 80 at 0.6 eV and 7.2 at 6.5 eV. For light polarised across c, the ε₂ of the transitions between bands is already over 1 at 0.3 eV, the lowest energy that is looked at, so no onset is given. A clear window, in which it stays under 1 just above the plasmon, is looked for only where the plasmon lies under 5 eV.", "At 633 nm, by axis, ε is −2.0 + 20i across c and 2.7 + 16i along c. Depending on the polarisation, it reflects 56% across c and 48% along c, a contrast of 8 points.", "The absorption of a small sphere of it in water has no strong, clear peak between 0.5 and 5 eV, but rises to 85 μm² per μm³ by 5 eV. The sphere's plasmon needs ε₁ near −3.5 and a small ε₂.", "From 1.78 eV to 2.60 eV, ε₁ is negative for one polarisation and positive for another, and that is the widest of several such stretches. But to count as hyperbolic it has to be larger in size than ε₂ in both, and no such range is 0.05 eV wide. Within that stretch it comes nearest at 2.40 eV, where ε is −3.0 + 18i across c and 2.9 + 18i along c.", "The remaining notes are on the crystal's structure and ground state.", "The crystal lies 49 meV per atom above another structure of this formula, one from our own calculations in space group R-3m."]}, "run_times": {"this_property": ["r²SCAN single point with independent-particle optics (4 atoms, 4,356 k-points, 1,089-point k-mesh for the optics, 63 bands, k·p interpolation between the k-points, spin-polarised): 84 s on 4 vCPUs (AMD EPYC)."]}}